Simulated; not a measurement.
{"molecule": "Pt(CO)2(NH3)", "what": "The cross section and rate for the ionisation of amminedicarbonylplatinum by electrons, with its polarisability, in the gas", "formula": "C2H3NO2Pt", "ligands": {"CO": "carbonyl", "NH3": "ammine"}, "about": "Each species is calculated as one molecule in vacuum, in its lowest form found. Molecules are chosen to fill series, and some have never been made.", "series": ["The ions of M(CO)2(NH3), in the gas", "The ions of Pt(CO)2L (L neutral), in the gas"], "method": {"structure": "The lowest form found of the neutral, a singlet, from starts that the learned potential OrbMol-v2 proposed. It was relaxed in ωB97X-D3(BJ), in PySCF.", "cross_section": "The binary-encounter-Bethe (BEB) model of Kim and Rudd (Phys. Rev. A 50, 3954), a formula with no fitted constant, on the binding and kinetic energies of Hartree–Fock orbitals from PySCF 2.15.1. Those are in def2-TZVP. The level with the largest share (95%) of the orbital that ωB97X-D3(BJ)'s ion lacks is moved to ωB97M-V's vertical ionisation energy, as is any that lies above that, and the others keep Hartree–Fock's energies, which are often too deep. The rates depend strongly on those levels, so they're rougher than the peak. It's the total over all the ions that a collision gives, but leaves out excitation followed by autoionisation. Orbitals of like energies are listed together. Atoms beyond Ne have that basis uncontracted, and SBKJC core potentials, after Huo and Kim (Chem. Phys. Lett. 319, 576). Ionisation from those cores is left out.", "on_G₀W₀'s_levels": "The same sum, on ωB97X-D3(BJ)'s orbitals in that basis, with their binding energies from PySCF's G₀W₀ (density-fitted, by analytic continuation), and with no level moved. Each estimates a band of the photoelectron spectrum, without spin–orbit coupling, though beyond about 20 eV a real band often breaks up into satellites. Levels that DFT puts deeper than 40 eV only keep DFT's energies, and are marked so. A level's make-up is Löwdin's, in the free atoms' orbitals.", "dipole_and_polarisability": "ωB97M-V without its VV10 term, in PySCF, with all electrons in x2c-TZVPPall and diffuse functions. The polarisability is the electronic part alone, from the dipole in small static fields."}, "checks_against_measurements": ["On 1 measured peak cross section of a transition metal's compound, BEB on Hartree–Fock's levels is off by 0.30 Å² (2.0%), but that is too few to judge. BEB on G₀W₀'s levels is off by 9.7%.", "The rates, and the cross sections away from the peak, aren't checked.", "On 23 measured first photoelectron bands of transition metals' compounds (mostly closed shells), G₀W₀ is off by a mean of 0.25 eV (2.6%) and at most 0.7 eV, which passes the limit of 5% that was set beforehand. Their deeper levels aren't checked.", "On 16 measured polarisabilities (of hydrides, halides, three metallocenes and OsO4), ωB97M-V is off by a mean of 0.31 Å³ (3.6%), which passes the limit of 6% that was set beforehand, as do its trends. It had no case like this one, so this counts as unchecked."], "vertical_ionisation_energy_eV": {"ωB97M-V": 8.22, "PBE0-D3(BJ)": 8.32, "r²SCAN-D4": 8.36, "B2GP-PLYP-D3(BJ)": 8.55, "CCSD(T)": 8.41}, "Hartree–Fock_orbitals_[binding_eV,kinetic_eV,electrons]": [[9.0, 51.6, 2, "moved to the ionisation energy"], [9.2, 53.9, 2], [10.0, 56.4, 2], [10.7, 62.2, 2], [11.1, 60.3, 2], [14.8, 42.8, 2], [16.7, 52.3, 8], [17.4, 53.1, 2], [18.6, 54.0, 2], [19.0, 36.2, 4], [21.3, 68.9, 2], [21.7, 61.9, 2], [32.9, 49.2, 2], [40.3, 77.4, 4], [69.9, 63.6, 6], [119.8, 48.9, 2], [309.2, 436.2, 4], [424.8, 601.9, 2], [561.2, 794.4, 4]], "BEB_cross_section_Å²": {"10 eV": 0.367, "12 eV": 1.25, "15 eV": 2.65, "20 eV": 5.15, "30 eV": 9.58, "50 eV": 13.5, "70 eV": 14.6, "100 eV": 14.6, "200 eV": 12.2, "500 eV": 7.47, "1000 eV": 4.61}, "its_peak": {"eV": 84, "Å²": 14.8}, "BEB_rate_coefficient_for_Maxwellian_electrons_m³_per_s": {"kT = 2 eV": {"value": 5.9e-16, "with_the_methods'_highest_and_lowest_ionisation_energies": [5.4e-16, 5.9e-16]}, "kT = 3 eV": {"value": 3.8e-15, "with_the_methods'_highest_and_lowest_ionisation_energies": [3.6e-15, 3.8e-15]}, "kT = 5 eV": {"value": 2.1e-14, "with_the_methods'_highest_and_lowest_ionisation_energies": [2e-14, 2.1e-14]}, "kT = 10 eV": {"value": 1e-13, "with_the_methods'_highest_and_lowest_ionisation_energies": [9.9e-14, 1e-13]}}, "on_G₀W₀'s_levels": {"G₀W₀_levels_[binding_eV,kinetic_eV,electrons,make-up]": [[8.3, 54.1, 4, "52% Pt 5d"], [8.7, 55.2, 2, "82% Pt 5d"], [9.0, 61.7, 2, "94% Pt 5d"], [9.7, 60.7, 2, "84% Pt 5d"], [13.5, 43.6, 2, "71% N 2p"], [14.8, 54.9, 2, "50% O 2p, 27% C 2p"], [15.2, 52.9, 8, "58% O 2p, 29% C 2p"], [16.2, 59.5, 2, "47% O 2p"], [18.1, 37.0, 4, "66% N 2p, 31% H 1s"], [18.3, 68.2, 2, "47% O 2p, 24% C 2s"], [18.6, 57.5, 2, "31% C 2s, 25% O 2p"], [29.1, 50.2, 2, "61% N 2s, 35% H 1s"], [34.1, 78.6, 4, "58% O 2s"], [62.6, 64.3, 6, "99% Pt 5p", "DFT's"], [108.4, 50.2, 2, "97% Pt 5s", "DFT's"], [282.6, 435.4, 4, "99% C 1s", "DFT's"], [393.7, 601.4, 2, "100% N 1s", "DFT's"], [524.5, 793.7, 4, "100% O 1s", "DFT's"]], "BEB_cross_section_Å²": {"10 eV": 0.788, "12 eV": 2.04, "15 eV": 3.74, "20 eV": 7.1, "30 eV": 12.1, "50 eV": 16.3, "70 eV": 17.4, "100 eV": 17.2, "200 eV": 14.1, "500 eV": 8.53, "1000 eV": 5.24}, "its_peak": {"eV": 79, "Å²": 17.4}, "BEB_rate_coefficient_for_Maxwellian_electrons_m³_per_s": {"kT = 2 eV": 9.6e-16, "kT = 3 eV": 5.7e-15, "kT = 5 eV": 2.9e-14, "kT = 10 eV": 1.3e-13}, "agreement": "Its first level, at 8.31 eV, is 1% below ωB97M-V's vertical ionisation energy without its spin–orbit shift. Its peak is 18% above that on Hartree–Fock's levels, and its rate at kT = 3 eV is 50% above theirs."}, "in_ωB97M-V": {"dipole_moment_D": 5.7, "mean_polarisability_Å³": 12.0}, "atoms_in_ωB97X-D3(BJ)_Å": "Pt 0.000 0.000 0.000; C 1.161 0.636 -1.353; O 1.953 1.056 -2.061; C 0.235 -0.011 1.876; O 0.506 0.043 2.985; N -1.994 -0.894 -0.794; H -2.617 -1.170 -0.046; H -1.803 -1.709 -1.365; H -2.475 -0.214 -1.373", "run_times": ["ωB97X-D3(BJ) relaxations of a neutral species, with its vibrations, and its single points in four functionals and with spin–orbit coupling, and its ions at that structure, its Hartree–Fock orbitals and its dipole in small fields, in PySCF (9 atoms): 966 s on 8 vCPUs (AMD EPYC).", "ωB97X-D3(BJ) single points of a neutral and its cation, with the neutral's Hartree–Fock orbitals and G0W0 levels, in PySCF (9 atoms): 45 s on 4 vCPUs (Intel Xeon)."]}